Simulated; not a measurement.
{"formula": "Tl2CaMgCl6", "space_group": "C2/m", "property": "refractive index and optical absorption", "method": {"name": "r²SCAN+rVV10 by independent particles, moved to HSE06's gap, without excitons, local fields, phonons or spin–orbit coupling", "program": "dft", "known_error": "In our tests on 54 crystals with direct gaps over 1.2 eV, it missed the refractive index measured below the gap by 3% on average, while Abbe numbers were about a quarter too high, and absorption near the edge was often only half the measured."}, "notes": ["If p, d or f levels of Tl form a band edge, spin–orbit coupling mixes them, which can shrink the spread between polarisations.", "The onsets share the error of HSE06's gap. In our tests on ten halides of Tl or Pb, HSE06 without spin–orbit coupling missed the measured gap by 0.3 eV on average, either way.", "In our tests on five halides of Tl or Pb, HSE06's gap with the coupling was 0.4 to 1.0 eV narrower than the measured one.", "Coordinates of k are in the reciprocal axes of the conventional cell.", "The remaining notes are on the crystal's structure and ground state.", "Without spin–orbit coupling, the gap in r²SCAN+rVV10 of a halide of Tl or Pb is typically about 10% too narrow.", "With spin–orbit coupling a gap in r²SCAN+rVV10 is usually too narrow, so it needn't be nearer the real one than the gap without."], "caution": "Some of these results are doubtful; see the notes after them.", "structure": {"cell": {"a": 12.372, "b": 7.157, "c": 7.312, "beta": 125.46}, "sites": [["Tl", "4i", 0.2467, 0, 0.7357], ["Ca", "2a", 0, 0, 0], ["Mg", "2d", 0, 0.5, 0.5], ["Cl", "4i", 0.2609, 0, 0.1867], ["Cl", "8j", 0.0412, 0.2572, 0.3029]], "relaxed_in": "r²SCAN+rVV10", "starting_structure": "a calculated one from the Alexandria database"}, "values": {"refractive_index_at_long_wavelengths": 1.87, "electronic_permittivity": 3.51, "refractive_index_at_589_nm": 1.91, "refractive_index_at_589_nm_by_polarisation": {"nearly perpendicular to the bc plane": 1.91, "along b": 1.91, "at 4° from c": 1.93}, "birefringence_at_long_wavelengths": 0.018, "birefringence_at_589_nm": 0.02, "abbe_number": 30, "onset_of_direct_absorption_at_1_per_μm_eV": 5.12, "onset_above_band_gap_eV": 0.1, "onset_of_direct_absorption_at_10_per_μm_eV": 5.66, "direct_absorption_at_589_nm_per_μm": 0, "efficiency_of_an_ideal_solar_cell_0.5_μm_thick_by_direct_absorption_percent": 0.0}, "ground_state": {"method": "r²SCAN+rVV10", "program": "dft", "energy_above_hull_meV_per_atom": 14, "magnetic_order": "none"}, "notes_on_the_results": {"notes": ["Every transition is moved up by 0.63 eV, which makes the least direct gap 5.08 eV, as in HSE06. The band gap in HSE06 is 5.01 eV, and without phonons nothing is absorbed between the two.", "The transition across r²SCAN+rVV10's least direct gap, at the zone-boundary point k = (1, 0, 0), is allowed: its Kane energy 2|p|²/m is 2.32 eV, as a mean over polarisations.", "Some polarisation reaches 1 per μm at 5.08 eV, and at 5.57 eV all of them do, a spread of 0.49 eV. The first polarisation lies perpendicular to the bc plane and the last along b, 90° apart.", "Up to 12 eV, the mean ε₂, smoothed by 0.1 eV, has peaks of 6.4 at 6.8 eV, 6.0 at 7.7 eV and 4.0 at 10.5 eV.", "Spin–orbit coupling, which is left out, narrows the least direct gap by 0.28 eV, and may move the onsets by as much."]}, "run_times": {"this_property": ["HSE06 single point with band energies (10 atoms, 3×3×3 k-mesh, bands at 7 k-points): 7 s on 16 vCPUs (AMD EPYC).", "r²SCAN+rVV10 single point with independent-particle optics (10 atoms, 4×4×4 k-mesh, 97 bands, k·p interpolation between the k-points): 66 s on 4 vCPUs (Intel Xeon).", "r²SCAN+rVV10 single point with independent-particle optics (10 atoms, 4×4×4 k-mesh, 1 k-point for the optics, 29 empty bands): 35 s on 4 vCPUs (Intel Xeon).", "Together these used 8.6 vCPU-minutes."]}}